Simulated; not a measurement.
{"formula": "PtSiS", "space_group": "Pca2_1", "property": "Seebeck coefficient against doping and temperature", "of": {"carriers": "electrons"}, "method": {"name": "Boltzmann equation at a constant relaxation time, on r²SCAN's bands with spin–orbit coupling", "program": "The DFT code and BoltzTraP2 26.3.1", "known_error": "In our only tests with gaps over 1 eV in r²SCAN, on three oxides and TiCoSb, whose gaps reach 2.2 eV, it fell short of all 14 measured coefficients, typically by a third."}, "notes": ["BoltzTraP2 interpolated the bands from 493 k-points that symmetry leaves distinct, and misses further points near the edges by about 3 meV.", "Each mass is that of one parabolic band with as many electrons and the same conductivity or Seebeck coefficient.", "The values without an axis are for grains of all orientations side by side.", "While one sign of carrier conducts, the coefficient depends on how the relaxation time changes with energy, and not on its length. The second set of values has scattering in proportion to the density of states, which in doped crystals missed measurements by more, nearly always falling short, and sometimes had the wrong sign.", "The highest power factor is sought among the dopings of 10¹⁷ to 10²¹ per cm³ that give the coefficient the carriers' own sign, and leave the Fermi level within 0.5 eV of the gap.", "Doping only moves the Fermi level in the static crystal's bands, which is crude at 10²¹ per cm³. Phonon drag and polarons are left out, and whether the crystal can be so doped or so heated isn't calculated.", "The remaining notes are on the crystal's structure and ground state.", "The gap in r²SCAN is typically 20 to 30% too narrow, by our tests."], "structure": {"cell": {"a": 5.799, "b": 5.886, "c": 5.746}, "sites": [["Pt", "4a", 0.0119, 0.2383, 0], ["Si", "4a", 0.1074, 0.1322, 0.3893], ["S", "4a", 0.1112, 0.6408, 0.1032]], "relaxed_in": "r²SCAN", "starting_structure": "a calculated one from the Alexandria database"}, "values": {"net_doping_per_cm3": [1e+18, 1e+19, 1e+20, 1e+21], "seebeck_coefficient_microvolt_per_K": {"300 K": [-418, -234, -100, -37], "600 K": [-542, -348, -174, -70], "900 K": [-618, -422, -236, -104]}, "seebeck_coefficient_with_scattering_by_density_of_states_microvolt_per_K": {"300 K": [-331, -150, -51, 29], "600 K": [-446, -254, -94, 29], "900 K": [-518, -322, -140, 5]}, "seebeck_coefficient_by_axis_microvolt_per_K": {"a": {"300 K": [-420, -237, -101, -35], "600 K": [-541, -346, -169, -67], "900 K": [-613, -416, -230, -99]}, "b": {"300 K": [-416, -233, -98, -50], "600 K": [-544, -350, -180, -87], "900 K": [-629, -433, -249, -119]}, "c": {"300 K": [-417, -233, -101, -28], "600 K": [-542, -348, -174, -61], "900 K": [-616, -420, -234, -96]}}, "conductivity_over_relaxation_time_1e18_per_ohm_m_s": {"300 K": [0.092, 0.9, 8.3, 46], "600 K": [0.081, 0.8, 7.4, 42], "900 K": [0.064, 0.64, 5.9, 37]}, "conductivity_over_relaxation_time_by_axis_1e18_per_ohm_m_s": {"a": {"300 K": [0.1, 0.98, 9.2, 45], "600 K": [0.088, 0.87, 8.0, 42], "900 K": [0.069, 0.68, 6.3, 37]}, "b": {"300 K": [0.067, 0.65, 5.9, 40], "600 K": [0.058, 0.57, 5.3, 36], "900 K": [0.048, 0.47, 4.5, 32]}, "c": {"300 K": [0.11, 1.1, 9.8, 55], "600 K": [0.096, 0.95, 8.8, 49], "900 K": [0.076, 0.76, 7.0, 43]}}, "undoped_seebeck_coefficient_microvolt_per_K": {"900 K": -225}, "undoped_seebeck_coefficient_with_scattering_by_density_of_states_microvolt_per_K": {"900 K": -668}, "undoped_seebeck_coefficient_by_axis_microvolt_per_K": {"a": {"900 K": -271}, "b": {"900 K": -28}, "c": {"900 K": -340}}, "undoped_conductivity_over_relaxation_time_1e18_per_ohm_m_s": {"900 K": 0.0017}, "undoped_conductivity_over_relaxation_time_by_axis_1e18_per_ohm_m_s": {"a": {"900 K": 0.0018}, "b": {"900 K": 0.0015}, "c": {"900 K": 0.0019}}, "undoped_carriers_of_each_sign_per_cm3": {"900 K": 1.7e+16}, "fermi_level_above_the_conduction_band_bottom_eV": {"300 K": [-0.05, 0.01, 0.12, 0.35], "600 K": [-0.18, -0.06, 0.09, 0.32], "900 K": [-0.34, -0.16, 0.03, 0.28]}, "conductivity_mass_in_electron_masses": {"300 K": [0.3, 0.31, 0.34, 0.61], "600 K": [0.35, 0.35, 0.38, 0.67], "900 K": [0.44, 0.44, 0.48, 0.76]}, "seebeck_mass_in_electron_masses": {"300 K": [0.56, 0.6, 0.78, 1.2], "600 K": [0.73, 0.74, 0.82, 1.2], "900 K": [0.88, 0.88, 0.94, 1.3]}, "highest_power_factor_over_relaxation_time_1e10_W_per_m_K2_s": {"300 K": 8.4, "600 K": 24, "900 K": 42}, "doping_at_that_power_factor_per_cm3": {"300 K": 9e+19, "600 K": 2e+20, "900 K": 5e+20}, "seebeck_coefficient_at_that_power_factor_microvolt_per_K": {"300 K": -104, "600 K": -131, "900 K": -136}, "gap_of_these_bands_eV": 1.43}, "ground_state": {"method": "r²SCAN", "program": "dft", "energy_above_hull_meV_per_atom": 0, "magnetic_order": "none"}, "notes_on_the_results": {"notes": ["The bands have a gap of 1.43 eV, against a gap of 1.45 eV without spin–orbit coupling.", "Within 0.3 eV of their bottom, the conduction bands have minima at a point near k = (0.38, 0.5, 0.36) (4 valleys, in one spin–orbit branch), at a point near k = (0.36, 0.5, 0.33) (4 valleys, in one spin–orbit branch, 0.07 eV higher), at a point near k = (0, 0.18, 0) (2 valleys, in one spin–orbit branch, 0.28 eV higher) and at a point near k = (0, 0.22, 0) (2 valleys, in one spin–orbit branch, 0.30 eV higher). Here k is in the reciprocal axes of the conventional cell. Valleys with a barrier of under 15 meV between them count as one. Where the coupling parts the spins, a valley that is named for a point may lie beside it.", "The undoped values hang on the gap, and the coefficient above all on the assumption that electrons and holes have the same relaxation time. At 900 K they hold only for a perfect crystal, since a real one's defects can outnumber so few carriers. At 300 and 600 K the gap is too wide for the sums to give them."]}, "run_times": {"this_property": ["r²SCAN+SOC single point with band energies, 4 runs (12 atoms, 54 k-points): from 16 s (bands at 45 k-points) to 73 s (bands at 262 k-points) on 16 vCPUs (AMD EPYC), summing to 2.5 min.", "BoltzTraP2, band interpolation and Boltzmann transport (12 atoms, 24 bands, 493 irreducible k-points): 27 s on 4 vCPUs (AMD EPYC).", "BoltzTraP2, band interpolation and search for valleys (12 atoms, 24 bands, 493 irreducible k-points): 23 s on 4 vCPUs (AMD EPYC).", "Together these used 44 vCPU-minutes."]}}